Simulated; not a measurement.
{"formula": "Tl2MnSiSe4", "space_group": "I-42m", "property": "band gap", "method": {"name": "HSE06, without phonons or spin–orbit coupling, but for the values that name the coupling", "program": "dft", "known_error": "In our tests on 44 magnetic insulators of 3d metals, HSE06 missed the measured gap, mostly an edge of absorption, by 0.7 eV on average, and was usually too wide."}, "notes": ["Whether the gap is direct is judged in the zone of the magnetic cell, which is twice as large as the crystal's primitive cell and folds its bands.", "That is with the moments along c, and is only an estimate, since a magnet's band edges may be other states in the two methods.", "The remaining notes are on the crystal's structure and ground state.", "r²SCAN+rVV10 can choose the wrong magnetic order, or give one to a crystal that really has none."], "caution": "The crystal's structure or ground state is in some doubt; see the notes after the results.", "structure": {"cell": {"a": 8.006, "c": 6.475}, "sites": [["Tl", "4c", 0, 0.5, 0], ["Mn", "2a", 0, 0, 0], ["Si", "2b", 0, 0, 0.5], ["Se", "8i", 0.1595, 0.1595, 0.281]], "relaxed_in": "r²SCAN+rVV10", "starting_structure": "a calculated one, made by putting other elements into a structure from the Materials Project or the Crystallography Open Database and relaxing it with the learned potential PET-OMat"}, "values": {"band_gap_eV": 1.07, "gap_type": "indirect, but nearly direct", "least_direct_gap_eV": 1.09, "band_gap_with_spin_orbit_eV": 0.85}, "ground_state": {"method": "r²SCAN+rVV10", "program": "dft", "energy_above_hull_meV_per_atom": 0, "band_gap_eV": 0.86, "band_gap_with_spin_orbit_eV": 0.64, "magnetic_order": "antiferromagnetic"}, "notes_on_the_results": {"notes": ["The gap with spin–orbit coupling is HSE06's, less the 0.22 eV that the coupling takes from the gap in r²SCAN+rVV10 on this structure.", "The remaining notes are on the crystal's structure and ground state.", "In its magnetic order, a distortion shifts atoms by up to 0.01 Å, which is averaged out in the structure that is given."]}, "run_times": {"this_property": ["HSE06 single point with band energies (16 atoms, 18 k-points, bands at 5 k-points, spin-polarised): 43 s on 16 vCPUs (AMD EPYC).", "PBEsol+U single point (16 atoms, 9 k-points, spin-polarised): 6 s on 4 vCPUs (AMD EPYC).", "HSE06 single point (16 atoms, 18 k-points, spin-polarised): 40 s on 16 vCPUs (AMD EPYC).", "Together these used 23 vCPU-minutes."]}}